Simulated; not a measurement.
{"formula": "K3Fe(CN)6", "space_group": "P2_1/c", "property": "altermagnetism and spin splitting", "method": {"name": "r²SCAN", "program": "dft", "known_error": "Its classing of a given order agreed with a second analysis for all 137 antiferromagnets in our tests, so it is as sure as the calculated order and structure."}, "notes": ["These values belong to the calculated collinear order, which may well not be the real one, and another order would have others.", "The remaining notes are on the crystal's structure and ground state.", "r²SCAN can choose the wrong magnetic order, or give one to a crystal that really has none."], "caution": "The crystal's structure or ground state is in some doubt; see the notes after the results.", "structure": {"cell": {"a": 8.266, "b": 13.526, "c": 13.213, "beta": 128.1}, "sites": [["K", "4e", 0.1098, 0.2421, 0.4829], ["K", "4e", 0.1351, 0.0007, 0.7608], ["K", "4e", 0.336, 0.5007, 0.7121], ["Fe", "4e", 0.3922, 0.7459, 0.016], ["C", "4e", 0.1761, 0.6621, 0.4619], ["C", "4e", 0.2236, 0.6863, 0.8489], ["C", "4e", 0.287, 0.6533, 0.0721], ["C", "4e", 0.3892, 0.1541, 0.4241], ["C", "4e", 0.4413, 0.1924, 0.8186], ["C", "4e", 0.4983, 0.1585, 0.0342], ["N", "4e", 0.0475, 0.6062, 0.4344], ["N", "4e", 0.1234, 0.6494, 0.7477], ["N", "4e", 0.2237, 0.6005, 0.1099], ["N", "4e", 0.2534, 0.0998, 0.3863], ["N", "4e", 0.3456, 0.1502, 0.721], ["N", "4e", 0.4277, 0.1003, 0.062]], "relaxed_in": "r²SCAN", "starting_structure": "a measured one from the Crystallography Open Database"}, "values": {"is_altermagnet": false, "largest_spin_moment_within_a_sphere_μB": 0.88, "best_other_order_less_best_altermagnet_meV_per_magnetic_atom": 0.0}, "ground_state": {"method": "r²SCAN", "program": "dft", "energy_above_hull_meV_per_atom": 118, "magnetic_order": "antiferromagnetic", "kind_of_order_is_decided_in_this_method": false}, "notes_on_the_results": {"notes": ["In the calculated order, spins are opposed in all of the Fe–Fe pairs at 6.61 Å and in all at 6.68 Å. The real crystal's pattern can be another.", "It isn't an altermagnet, since an inversion takes one spin's atoms to the other's, which makes the two spins' bands the same at every k-point. Of the orders that were searched, the best altermagnet lies within 0.5 meV per Fe of it, which is too close to rank.", "The remaining notes are on the crystal's structure and ground state.", "The crystal's relaxation began in space group Pbcn with 64 atoms in the primitive cell, and didn't keep that symmetry.", "The magnetic order is undecided, since the lowest states are too close to rank with confidence.", "The gap depends on the order: in r²SCAN and on the same k-points, another state, with a net moment of 1.0 μB per formula unit, has a gap that is 0.08 eV narrower.", "Without a U, the gap in r²SCAN of a compound with moments on an open d shell can be several times too narrow."]}}